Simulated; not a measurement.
{"formula": "Nd2MoN4", "space_group": "Fddd", "property": "band gap", "method": {"name": "HSE06, without phonons or spin–orbit coupling", "program": "our DFT code", "known_error": "In our tests on six semiconductors with 4f electrons in the core, HSE06's gap was narrower than the measured one, mostly an edge of absorption, by 0.35 eV on average and by up to 0.6."}, "notes": ["HSE06's band edges were sought on its k-mesh, at points where the ground state's bands lie at or near their edges, and where its own levels pointed to a narrower gap. So a place that symmetry doesn't fix is usually taken from those bands, and is only rough.", "Real 4f levels can lie within the gap, and absorb light below it.", "Coordinates of k are in the reciprocal axes of the conventional cell.", "The remaining notes are on the crystal's structure and ground state.", "Nd is calculated as trivalent, with its 4f electrons held in the core, so their moment and levels are left out. Its PAW file is pslibrary's, regenerated with an added f projector that was set by agreement with VASP."], "structure": {"origin_choice": 2, "cell": {"a": 6.685, "b": 10.535, "c": 12.93}, "sites": [["Nd", "16f", 0.125, 0.4341, 0.125], ["Mo", "8a", 0.125, 0.125, 0.125], ["N", "32h", 0.0336, 0.2609, 0.4477]], "relaxed_in": "r²SCAN", "starting_structure": "a guess, made by putting other elements into another crystal's structure, and relaxing or resizing it with learned potentials"}, "values": {"band_gap_eV": 2.01, "gap_type": "indirect", "valence_top_at": "near k = (0, 0.76, 0)", "conduction_bottom_at": "Γ", "least_direct_gap_eV": 2.08, "least_direct_gap_at": "Γ"}, "ground_state": {"method": "r²SCAN", "program": "our DFT code", "energy_above_hull_meV_per_atom": 0, "band_gap_eV": 1.41, "magnetic_order_without_4f_moments": "none"}, "run_times": {"this_property": ["Our DFT code, HSE06 single point with band energies (14 atoms, 105 k-points, bands at 5 k-points): 4.3 min on 16 vCPUs (Intel Xeon)."]}}